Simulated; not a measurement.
{"material": "Au(111) on Si₃N₄(10−10) (α-silicon nitride structure)", "family": "metal films on covalent crystals", "design": {"metal": "Au(111)", "substrate": "alpha-Si3N4(10-10)"}, "interface": "Au(111) on Si₃N₄(10−10) (α-silicon nitride structure)", "metal_structure": "fcc", "model": "A clean film on a clean face, at 0 K. It is strained to a common cell with at least six of its atoms to a layer, and never to a smaller one or a multiple of that, even where the two lattices match, so it usually meets the face at many different sites. The work of adhesion is the work to part them, or twice the metal's surface energy if that is less. The contact angle follows from it by the Young–Dupré equation.", "method": "r²SCAN+rVV10 with PAW, in the DFT code. The learned potential PET-MAD searched for the face's reconstruction and the film's placing, and DFT relaxed the lowest that it found, with the ceramic's lower half held and the film's outer layers rigid. There is no dipole correction. The search had left different reconstructions on the slab's top and its underside, and the film was laid on each. The first is the top's, and the second is the underside's, copied to the top. The work is counted from the more stable interface, which is the first, to the lower of the two bare slabs and of the two free films. The structures, the distances and the work before the sides relax are that interface's. The ceramic's surface energy is that of a slab with the lower of those two reconstructions on both sides, by r²SCAN+rVV10, with its own PAW datasets and a smooth cutoff centred on 510 eV. Each material's crystal, the ceramic's surface energy and the metal's were calculated once beforehand, and aren't among this design's timed runs. The crystals are from the DFT code, and a surface energy whose method isn't given above is from the DFT code.", "check_against_measurements": {"summary": "This method failed its check. The work of adhesion was compared with published wetting, mostly read at second hand. Nearly all is of liquid drops, whose works were divided by 0.78, the median ratio of the liquids' measured tensions to the calculated surface energies. On 27 pairs, changes were 0.65 J/m² off, where 0.45 was allowed and predicting none gives 0.61, and the values were 0.7 J/m² too high on average, perhaps because the measured faces were oxidised. Changes of metal on one crystal were 0.44 off, against 0.70, and changes of crystal 0.92, against 0.36. The angle was not scored, and the height and the barrier are unchecked. Only six of the listed crystals were compared, and no film of Sb, Bi or a compound.", "properties": {}}, "caution": "Some of these results are doubtful; see the notes after them.", "work_of_adhesion_J_per_m2": 1.13, "work_to_part_J_per_m2": 1.13, "work_to_part_before_sides_relax_J_per_m2": 2.11, "work_to_part_by_PET_MAD_J_per_m2": null, "given_back_as_sides_relax_J_per_m2": null, "contact_angle_degrees": 95, "metal_surface_energy_J_per_m2": 1.22, "ceramic_surface_energy_mean_of_both_faces_J_per_m2": 2.9, "first_layer_above_highest_ceramic_atom_angstrom": 2.14, "first_layer_to_nearest_ceramic_atom": {"Au–Si": {"least_angstrom": 2.36, "mean_angstrom": 2.91, "film_atoms": 12, "film_atoms_near_the_least": 4, "near_means_within_angstrom": 0.35}, "Au–N": {"least_angstrom": 2.22, "mean_angstrom": 2.87, "film_atoms": 12, "film_atoms_near_the_least": 3, "near_means_within_angstrom": 0.35}}, "in_the_top_angstrom_of_a_cell_of_the_bare_face": "5 N and 3 Si, for the reconstruction under the film", "area_angstrom2": 86.9, "film_principal_strains": [0.0278, -0.0318], "angle_as_laid_between_film_shortest_in_plane_bond_and_face_shortest_repeat_degrees": 0.0, "k_mesh": [5, 2, 1], "electron_barrier_with_HSE06_edges_eV": 4.69, "ceramic_HSE06_gap_on_its_mesh_eV": 6.14, "barrier_range_over_the_middle_atoms_eV": 0.56, "barrier_definition": "The bulk's HSE06 conduction edge, lined up on the electrostatic potential at the slab's middle atoms, less the slab's r²SCAN+rVV10 Fermi level. The range is the span of those atoms' line-ups. That span is between single sites of a thin, relaxed slab, and isn't the mean's error. In 173 test designs the innermost atoms alone moved the mean by at most about 0.25 eV.", "crystals": ["Si₃N₄ is indexed in P31c, with a = 7.742 Å, c = 5.614 Å, as DFT relaxed it. It started from the Materials Project's entry mp-2245, which PET-MAD relaxed first."], "structure_relaxed_by_PET_MAD": {"cell_angstrom": [[0.0, 5.614, 0.0], [-15.484, 0.0, 0.0], [0.0, 0.0, 32.487]], "elements": ["Si", "Si", "Si", "Si", "N", "N", "N", "N", "N", "N", "N", "N", "N", "N", "Si", "Si", "Si", "Si", "Si", "Si", "Si", "Si", "N", "N", "N", "N", "N", "N", "N", "N", "N", "N", "N", "N", "Si", "Si", "Si", "Si", "Si", "Si", "Si", "Si", "N", "N", "N", "N", "N", "N", "N", "N", "N", "N", "Si", "Si", "Si", "Si", "Si", "Si", "Si", "Si", "N", "N", "N", "N", "N", "N", "N", "N", "N", "N", "Si", "Si", "Si", "Si", "Si", "Si", "Si", "Si", "N", "N", "N", "N", "N", "N", "N", "N", "N", "N", "N", "N", "Si", "Si", "Si", "Si", "Si", "Si", "Si", "Si", "N", "N", "N", "N", "N", "N", "N", "N", "N", "N", "Si", "Si", "Si", "Si", "Au", "Au", "Au", "Au", "Au", "Au", "Au", "Au", "Au", "Au", "Au", "Au", "Au", "Au", "Au", "Au", "Au", "Au", "Au", "Au", "Au", "Au", "Au", "Au", "Au", "Au", "Au", "Au", "Au", "Au", "Au", "Au", "Au", "Au", "Au", "Au", "Au", "Au", "Au", "Au", "Au", "Au", "Au", "Au", "Au", "Au", "Au", "Au"], "positions_angstrom": [[-2.397, 2.64, 6.534], [-10.139, 2.64, 6.534], [-4.316, 4.49, 6.71], [-12.058, 4.49, 6.71], [-6.486, 2.674, 5.5], [-14.228, 2.674, 5.5], [-5.366, 0.078, 5.989], [-13.108, 0.078, 5.989], [-3.924, 2.968, 5.928], [-11.666, 2.968, 5.928], [-1.309, 1.409, 6.053], [-9.051, 1.409, 6.053], [-1.311, 3.94, 6.152], [-9.053, 3.94, 6.152], [-0.106, 2.694, 6.346], [-7.848, 2.694, 6.346], [-1.415, 5.501, 6.854], [-9.157, 5.501, 6.854], [-6.213, 0.022, 7.577], [-13.955, 0.022, 7.577], [-5.227, 1.82, 6.013], [-12.969, 1.82, 6.013], [-3.04, 5.444, 7.486], [-10.782, 5.444, 7.486], [-5.354, 4.26, 8.086], [-13.096, 4.26, 8.086], [-0.1, 5.583, 8.052], [-7.843, 5.583, 8.052], [-15.394, 2.735, 8.14], [-7.652, 2.735, 8.14], [-5.274, 1.491, 8.033], [-13.016, 1.491, 8.033], [-2.644, 2.432, 8.268], [-10.386, 2.432, 8.268], [-3.626, 1.061, 8.594], [-11.368, 1.061, 8.594], [-6.079, 2.876, 8.725], [-13.822, 2.876, 8.725], [-1.23, 2.677, 9.21], [-8.972, 2.677, 9.21], [-0.337, 5.523, 9.775], [-8.079, 5.523, 9.775], [-1.194, 1.302, 10.279], [-8.936, 1.302, 10.279], [-1.208, 4.09, 10.213], [-8.95, 4.09, 10.213], [-3.872, 0.802, 10.279], [-11.614, 0.802, 10.279], [-6.017, 2.644, 10.432], [-13.76, 2.644, 10.432], [-6.566, 5.425, 10.652], [-14.308, 5.425, 10.652], [-5.442, 1.1, 10.974], [-13.184, 1.1, 10.974], [-2.522, 1.1, 11.358], [-10.264, 1.1, 11.358], [-6.393, 3.907, 11.523], [-14.135, 3.907, 11.523], [-1.59, 3.884, 11.902], [-9.331, 3.879, 11.9], [-2.736, 2.617, 12.194], [-10.48, 2.615, 12.194], [-2.211, 5.415, 12.446], [-9.961, 5.405, 12.438], [-15.496, 3.581, 12.541], [-7.751, 3.573, 12.538], [-5.07, 1.309, 12.654], [-12.814, 1.316, 12.654], [-5.114, 4.12, 12.678], [-12.863, 4.12, 12.685], [-4.201, 2.739, 13.148], [-11.938, 2.743, 13.159], [-5.182, 5.538, 13.67], [-12.927, 5.546, 13.665], [-2.252, 5.559, 14.171], [-9.995, 5.536, 14.164], [-7.562, 3.897, 14.233], [-15.305, 3.917, 14.232], [-6.745, 5.439, 14.392], [-14.495, 5.461, 14.393], [-1.46, 4.134, 14.753], [-9.2, 4.112, 14.746], [-3.85, 5.569, 14.771], [-11.598, 5.563, 14.76], [-3.937, 2.77, 14.87], [-11.666, 2.781, 14.884], [-1.453, 1.366, 14.709], [-9.189, 1.34, 14.677], [-6.779, 2.627, 15.122], [-14.516, 2.654, 15.118], [-7.58, 1.091, 15.219], [-15.313, 1.122, 15.218], [-2.286, 2.755, 15.436], [-10.002, 2.723, 15.452], [-5.288, 2.758, 16.018], [-13.024, 2.792, 16.023], [-4.077, 5.551, 16.485], [-11.835, 5.543, 16.47], [-5.182, 1.243, 16.896], [-12.905, 1.267, 16.859], [-5.285, 4.31, 16.819], [-13.071, 4.336, 16.85], [-0.045, 0.516, 16.852], [-7.783, 0.448, 16.841], [-2.15, 2.516, 17.104], [-9.801, 2.46, 17.1], [-2.734, 5.408, 17.5], [-10.491, 5.339, 17.461], [-1.558, 1.004, 17.535], [-9.307, 0.93, 17.526], [-6.283, 5.607, 17.469], [-14.018, 5.688, 17.481], [-11.103, 4.894, 19.578], [-11.058, 7.726, 19.731], [-13.74, 5.939, 19.811], [-16.193, 4.413, 19.84], [-13.655, 8.755, 19.82], [-16.227, 7.232, 19.796], [-18.864, 5.712, 19.658], [-21.585, 4.966, 19.748], [-18.66, 8.572, 19.199], [-21.446, 7.793, 19.761], [-8.55, 6.395, 19.857], [-8.545, 9.162, 19.679], [-9.391, 4.834, 22.186], [-9.385, 7.653, 22.253], [-11.961, 6.196, 22.124], [-14.553, 4.678, 22.282], [-11.928, 9.033, 22.122], [-14.549, 7.486, 22.242], [-17.176, 6.021, 22.211], [-19.729, 4.709, 22.11], [-17.163, 8.832, 22.201], [-19.63, 7.535, 21.879], [-22.256, 6.24, 22.265], [-22.278, 9.041, 22.201], [-7.697, 4.745, 24.62], [-7.697, 7.552, 24.62], [-10.278, 6.148, 24.62], [-12.859, 4.745, 24.62], [-10.278, 8.956, 24.62], [-12.859, 7.552, 24.62], [-15.439, 6.148, 24.62], [-18.02, 4.745, 24.62], [-15.439, 8.956, 24.62], [-18.02, 7.552, 24.62], [-20.601, 6.148, 24.62], [-20.601, 8.956, 24.62], [-11.138, 4.745, 26.987], [-11.138, 7.552, 26.987], [-13.719, 6.148, 26.987], [-16.3, 4.745, 26.987], [-13.719, 8.956, 26.987], [-16.3, 7.552, 26.987], [-18.88, 6.148, 26.987], [-21.461, 4.745, 26.987], [-18.88, 8.956, 26.987], [-21.461, 7.552, 26.987], [-8.558, 6.148, 26.987], [-8.558, 8.956, 26.987]]}, "structure_relaxed_by_DFT": {"cell_angstrom": [[0.0, 5.614, 0.0], [-15.484, 0.0, 0.0], [0.0, 0.0, 32.487]], "elements": ["Si", "Si", "Si", "Si", "N", "N", "N", "N", "N", "N", "N", "N", "N", "N", "Si", "Si", "Si", "Si", "Si", "Si", "Si", "Si", "N", "N", "N", "N", "N", "N", "N", "N", "N", "N", "N", "N", "Si", "Si", "Si", "Si", "Si", "Si", "Si", "Si", "N", "N", "N", "N", "N", "N", "N", "N", "N", "N", "Si", "Si", "Si", "Si", "Si", "Si", "Si", "Si", "N", "N", "N", "N", "N", "N", "N", "N", "N", "N", "Si", "Si", "Si", "Si", "Si", "Si", "Si", "Si", "N", "N", "N", "N", "N", "N", "N", "N", "N", "N", "N", "N", "Si", "Si", "Si", "Si", "Si", "Si", "Si", "Si", "N", "N", "N", "N", "N", "N", "N", "N", "N", "N", "Si", "Si", "Si", "Si", "Au", "Au", "Au", "Au", "Au", "Au", "Au", "Au", "Au", "Au", "Au", "Au", "Au", "Au", "Au", "Au", "Au", "Au", "Au", "Au", "Au", "Au", "Au", "Au", "Au", "Au", "Au", "Au", "Au", "Au", "Au", "Au", "Au", "Au", "Au", "Au", "Au", "Au", "Au", "Au", "Au", "Au", "Au", "Au", "Au", "Au", "Au", "Au"], "positions_angstrom": [[-2.397, 2.64, 6.534], [-10.139, 2.64, 6.534], [-4.316, 4.49, 6.71], [-12.058, 4.49, 6.71], [-6.486, 2.674, 5.5], [-14.228, 2.674, 5.5], [-5.366, 0.078, 5.989], [-13.108, 0.078, 5.989], [-3.924, 2.968, 5.928], [-11.666, 2.968, 5.928], [-1.309, 1.409, 6.053], [-9.051, 1.409, 6.053], [-1.311, 3.94, 6.152], [-9.053, 3.94, 6.152], [-0.106, 2.694, 6.346], [-7.848, 2.694, 6.346], [-1.415, 5.501, 6.854], [-9.157, 5.501, 6.854], [-6.213, 0.022, 7.577], [-13.955, 0.022, 7.577], [-5.227, 1.82, 6.013], [-12.969, 1.82, 6.013], [-3.04, 5.444, 7.486], [-10.782, 5.444, 7.486], [-5.354, 4.26, 8.086], [-13.096, 4.26, 8.086], [-0.1, 5.583, 8.052], [-7.843, 5.583, 8.052], [-15.394, 2.735, 8.14], [-7.652, 2.735, 8.14], [-5.274, 1.491, 8.033], [-13.016, 1.491, 8.033], [-2.644, 2.432, 8.268], [-10.386, 2.432, 8.268], [-3.626, 1.061, 8.594], [-11.368, 1.061, 8.594], [-6.079, 2.876, 8.725], [-13.822, 2.876, 8.725], [-1.23, 2.677, 9.21], [-8.972, 2.677, 9.21], [-0.337, 5.523, 9.775], [-8.079, 5.523, 9.775], [-1.194, 1.302, 10.279], [-8.936, 1.302, 10.279], [-1.208, 4.09, 10.213], [-8.95, 4.09, 10.213], [-3.872, 0.802, 10.279], [-11.614, 0.802, 10.279], [-6.017, 2.644, 10.432], [-13.76, 2.644, 10.432], [-6.566, 5.425, 10.652], [-14.308, 5.425, 10.652], [-5.442, 1.1, 10.974], [-13.184, 1.1, 10.974], [-2.522, 1.1, 11.358], [-10.264, 1.1, 11.358], [-6.393, 3.907, 11.523], [-14.135, 3.907, 11.523], [-1.59, 3.884, 11.895], [-9.332, 3.88, 11.894], [-2.734, 2.615, 12.204], [-10.477, 2.614, 12.203], [-2.212, 5.415, 12.453], [-9.959, 5.407, 12.447], [-15.498, 3.585, 12.545], [-7.753, 3.579, 12.543], [-5.075, 1.308, 12.658], [-12.816, 1.313, 12.659], [-5.117, 4.116, 12.684], [-12.864, 4.116, 12.69], [-4.202, 2.735, 13.143], [-11.938, 2.739, 13.153], [-5.185, 5.536, 13.662], [-12.928, 5.541, 13.66], [-2.254, 5.554, 14.171], [-9.997, 5.535, 14.167], [-7.565, 3.898, 14.229], [-15.306, 3.915, 14.228], [-6.746, 5.439, 14.397], [-14.494, 5.457, 14.398], [-1.458, 4.135, 14.763], [-9.199, 4.117, 14.762], [-3.856, 5.568, 14.766], [-11.602, 5.558, 14.76], [-3.941, 2.77, 14.875], [-11.671, 2.779, 14.888], [-1.461, 1.36, 14.732], [-9.198, 1.342, 14.705], [-6.783, 2.629, 15.129], [-14.52, 2.652, 15.126], [-7.578, 1.094, 15.207], [-15.312, 1.119, 15.206], [-2.287, 2.763, 15.433], [-10.008, 2.737, 15.454], [-5.289, 2.759, 16.011], [-13.025, 2.784, 16.016], [-4.085, 5.541, 16.469], [-11.837, 5.533, 16.461], [-5.185, 1.238, 16.89], [-12.909, 1.254, 16.851], [-5.296, 4.309, 16.82], [-13.073, 4.326, 16.859], [-0.039, 0.524, 16.849], [-7.784, 0.461, 16.836], [-2.161, 2.501, 17.11], [-9.819, 2.459, 17.117], [-2.734, 5.396, 17.471], [-10.496, 5.341, 17.461], [-1.561, 0.984, 17.502], [-9.308, 0.922, 17.505], [-6.293, 5.609, 17.465], [-14.025, 5.678, 17.475], [-11.029, 4.977, 19.587], [-10.991, 7.81, 19.564], [-13.701, 5.934, 19.796], [-16.121, 4.355, 19.747], [-13.603, 8.743, 19.722], [-16.205, 7.186, 19.775], [-18.751, 5.534, 19.623], [-21.519, 4.986, 19.741], [-18.678, 8.412, 19.151], [-21.426, 7.808, 19.65], [-8.484, 6.428, 19.817], [-8.482, 9.2, 19.574], [-9.363, 4.854, 22.078], [-9.366, 7.68, 22.13], [-11.92, 6.247, 22.019], [-14.533, 4.676, 22.179], [-11.893, 9.064, 21.999], [-14.519, 7.497, 22.137], [-17.163, 6.004, 22.119], [-19.712, 4.71, 22.054], [-17.137, 8.822, 22.086], [-19.596, 7.54, 21.745], [-22.228, 6.251, 22.171], [-22.26, 9.037, 22.093], [-7.701, 4.749, 24.454], [-7.701, 7.556, 24.454], [-10.282, 6.153, 24.454], [-12.863, 4.749, 24.454], [-10.282, 8.96, 24.454], [-12.863, 7.556, 24.454], [-15.443, 6.153, 24.454], [-18.024, 4.749, 24.454], [-15.443, 8.96, 24.454], [-18.024, 7.556, 24.454], [-20.605, 6.153, 24.454], [-20.605, 8.96, 24.454], [-11.142, 4.749, 26.822], [-11.142, 7.556, 26.822], [-13.723, 6.153, 26.822], [-16.304, 4.749, 26.822], [-13.723, 8.96, 26.822], [-16.304, 7.556, 26.822], [-18.884, 6.153, 26.822], [-21.465, 4.749, 26.822], [-18.884, 8.96, 26.822], [-21.465, 7.556, 26.822], [-8.561, 6.153, 26.822], [-8.561, 8.96, 26.822]]}, "notes_on_the_results": {"warnings": ["The film lies on a reconstruction that, when bare, is 0.28 J/m² above the other. The work to part assumes that the face has time to rebuild as it's bared, and would be 1.41 J/m² if it hadn't. A film that is laid cold may stay on the lower reconstruction, where it takes 0.78 J/m² to part.", "The face's reconstructions come from short searches, so the film or the bare face may prefer yet another."], "why_null": "work_to_part_by_PET_MAD_J_per_m2 and given_back_as_sides_relax_J_per_m2 weren't calculated for the slabs that give the work to part."}, "run_times": ["search of a film's placings with PET-MAD (160 atoms): 236 s on 16 vCPUs (AMD EPYC).", "r²SCAN+rVV10 relaxation of a slab, 5 runs (48 to 160 atoms): 122 to 1,225 s each on 16 vCPUs (Intel Xeon).", "r²SCAN+rVV10 single point of a bare slab, 2 runs (112 atoms): 37 to 70 s each on 16 vCPUs (AMD EPYC, Intel Xeon).", "r²SCAN+rVV10 single point of a bare film in the DFT code, 2 runs (48 atoms): 59 to 84 s each on 16 vCPUs (Intel Xeon).", "r²SCAN+rVV10 single point of a joined cell, 2 runs (160 atoms): 141 to 265 s each on 16 vCPUs (Intel Xeon).", "r²SCAN+rVV10 single point of a crystal (28 atoms): 23 s on 16 vCPUs (Intel Xeon).", "HSE06 single point of a crystal (28 atoms): 81 s on 16 vCPUs (Intel Xeon).", "search of a film's placings with PET-MAD (160 atoms): 123 s on 16 vCPUs (Intel Xeon).", "r²SCAN+rVV10 relaxation of a joined cell (160 atoms): 587 s on 16 vCPUs (Intel Xeon).", "r²SCAN+rVV10 relaxation of a bare slab, 2 runs (112 atoms): 204 to 408 s each on 16 vCPUs (Intel Xeon).", "r²SCAN+rVV10 relaxation of a bare film in the DFT code, 2 runs (48 atoms): 120 to 179 s each on 16 vCPUs (AMD EPYC, Intel Xeon)."]}